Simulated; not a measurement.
{"formula": "V6MnFe", "space_group": "P4/mmm", "property": "magnetic ground state among collinear orders", "method": {"name": "r²SCAN", "program": "dft", "known_error": "On metals of V to Ni other than oxides and halides in our tests, it told rightly whether a magnet has a net moment or is an antiferromagnet in 82 of 96, made strong magnets' net moments 14% too large on average, and gave moments to 13 of 22 that have no magnetic order. Its competing phases and elements may have used any of our builds. Put on one zero, their energies agreed within 0.13 meV per atom in nine of ten, but about one magnetic run in fifty ended in another state."}, "notes": ["The moments are spins alone, and a site's is that within a sphere whose radius is about 0.4 of its atom's shortest bond.", "A label such as V1 counts that element's sites, in the structure's order.", "Moments that are too large can reverse the polarisation's sign, as they do in iron.", "r²SCAN puts the magnetic metals Cr, Fe and Co too low in energy beside many of their compounds, so one that has been made can seem unstable, most of all where that element is among its competing phases.", "In our tests r²SCAN made most magnetic metals' net moments too large, a few by over half. A weak moment can be several times too large, and even a large one may not be real."], "caution": "Some of these results are doubtful; see the notes after them.", "structure": {"cell": {"a": 4.157, "c": 5.88}, "sites": [["V", "1a", 0, 0, 0], ["V", "1d", 0.5, 0.5, 0.5], ["V", "4i", 0, 0.5, 0.2506], ["Mn", "1b", 0, 0, 0.5], ["Fe", "1c", 0.5, 0.5, 0]], "relaxed_in": "r²SCAN", "starting_structure": "a calculated one from the Open Quantum Materials Database"}, "values": {"magnetic_order": "ferrimagnetic", "kind_of_order_is_decided_in_this_method": true, "net_moment_μB_per_formula_unit": 2.12, "magnetisation_T": 0.24, "site_moments_μB": {"V1": 1.17, "V2": 1.1, "V3": -0.85, "Mn": 1.8, "Fe": 1.81}, "spin_polarisation_at_fermi_level_percent": -53, "list_of_orders": [{"order": "the ground state's order (spins opposed in all of the V2–V3 pairs at 2.54 Å, all of the V1–V3 pairs at 2.55 Å, none of the V2–V2 pairs at 4.16 Å and none of the Fe–Fe pairs at 4.16 Å)", "energy_meV_per_magnetic_atom": 0}, {"order": "spins opposed in all of the V2–V2 pairs at 4.16 Å and all of the Fe–Fe pairs at 4.16 Å (0.6 μB on only 1/6 of the V and no moment on Mn)", "energy_meV_per_magnetic_atom": 21}, {"order": "spins opposed in all of the Fe–Fe pairs at 4.16 Å (no moment on V, no moment on Mn and 1.0 μB on Fe)", "energy_meV_per_magnetic_atom": 26}]}, "ground_state": {"method": "r²SCAN", "program": "dft", "energy_above_hull_meV_per_atom": 32}, "notes_on_the_results": {"notes": ["By their coarse meshes of k-points, the list's energies can be several meV off.", "The polarisation is averaged over about 0.1 eV, and is negative since it favours the minority spin.", "Spins are opposed in all of the Mn–V3 pairs at 2.54 Å and in all of the V2–V3 pairs at 2.54 Å.", "This is the lowest state found from 73 collinear starts. The list's distances and energies, per V or Mn or Fe atom, are from rougher runs with fewer k-points, on the structure relaxed from parallel spins. Some spins of a parallel start turned over by themselves, so there is no relaxed parallel state to compare with. The list leaves out further states, from +26 up."]}}